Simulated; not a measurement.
{"formula": "RaNpO3", "space_group": "Imma", "property": "orbital make-up of the electronic states", "method": {"name": "r²SCAN+U (U = 1 eV on Np), with Löwdin's projections of the states", "program": "dft", "known_error": "We haven't tested it with a U on an f shell, and without a U another choice of orbitals often changes a share by 10 to 60% of itself, and typically moves a centre by 0.1 eV, or by 0.3 for an early metal's d and 0.7 for a metal's p."}, "notes": ["The DFT code projects the states on free atoms' orbitals, made orthogonal by Löwdin's method, and our own script averages over energy, so counts and shares are approximate.", "A shell's centre is the mean energy of the middle 80% of its filled states, over all its element's atoms, and its marks are the means around their 10% and 90% points. Its count includes its share of the bonds, so a formally empty shell has one too.", "What a shell has below the lowest energy that is counted, as in the 2s bands of N, O and F, is left out, so its count can be short.", "Energies are from the valence-band top, and states are counted down to −12 eV. A shell may have gaps between its marks, so its centre is a mean and needn't be a level. Weight in a distant band can pull a mark far out, and the centre too.", "The U lowers the filled states of the shell that it acts on and raises the empty ones, so these figures depend on its size.", "In reality the 5f states of Np are much changed by spin–orbit coupling and by correlation, which are left out, so their figures are only a rough guide.", "The shares of the highest filled and the lowest empty state are means over any states that are degenerate with them. Those within 0.3 eV can differ, since a flatter band nearby can outweigh that state.", "The rest of the states lies in shells that aren't named, such as most elements' outer s, or in no orbital, as between the atoms. Most metals' empty p shells aren't projected on, so their neighbours' counts and shares take in part of that weight.", "The empty d shell of Ra is projected on for the shares, and not for the counts.", "The d shells of Ra and Np are wide enough to take in part of the neighbours' states, so their weight in the filled states can be too high.", "The remaining notes are on the crystal's structure and ground state.", "Nearly all the compounds of Ra from which the hull is built are copies of like elements' compounds, so a missing competing phase is likelier than usual.", "The ground state's moments on neptunium are the spins alone, without the orbital moments that spin–orbit coupling brings. The real moments on neptunium, and their order, may be quite different, or they may vanish.", "With spin–orbit coupling a gap in r²SCAN+U is usually too narrow, so it needn't be nearer the real one than the gap without.", "r²SCAN+U can choose the wrong magnetic order, or give one to a crystal that really has none."], "caution": "The crystal's structure or ground state is in some doubt; see the notes after the results.", "structure": {"cell": {"a": 6.295, "b": 8.879, "c": 6.335}, "sites": [["Ra", "4e", 0, 0.25, 0.4961], ["Np", "4a", 0, 0, 0], ["O", "4e", 0, 0.25, 0.9414], ["O", "8g", 0.25, 0.0315, 0.25]], "relaxed_in": "r²SCAN+U (U = 1 eV on Np)", "starting_structure": "a guess, made by putting other elements into another crystal's structure, with its cell estimated from like compounds, by learned potentials and a fit to DFT's volumes"}, "values": {"filled_shells": {"Np 6d": {"electrons_per_atom": 1.6, "centre_eV": -3.82, "lower_mark_eV": -6.9, "upper_mark_eV": -2.8}, "Np 5f": {"electrons_per_atom": 3.8, "centre_eV": -0.86, "lower_mark_eV": -3.2, "upper_mark_eV": -0.1}, "O 2p": {"electrons_per_atom": 4.9, "centre_eV": -2.98, "lower_mark_eV": -4.3, "upper_mark_eV": -1.9}}, "shares_within_0.3_eV_of_the_valence_band_top_percent": {"Np 5f": 84, "O 2p": 13, "Ra 6d": 1, "Np 6d": 1, "the rest": 1}, "shares_within_0.3_eV_of_the_conduction_band_bottom_percent": {"Np 5f": 91, "Ra 6d": 4, "O 2p": 3, "Np 6d": 1, "the rest": 2}, "shares_of_the_highest_filled_state_percent": {"Np 5f": 78, "O 2p": 21, "the rest": 1}, "shares_of_the_lowest_empty_state_percent": {"Np 5f": 86, "Ra 6d": 10, "O 2p": 2, "the rest": 1}}, "ground_state": {"method": "r²SCAN+U", "program": "dft", "energy_above_hull_meV_per_atom": 0, "magnetic_order": "antiferromagnetic"}, "notes_on_the_results": {"notes": ["The remaining notes are on the crystal's structure and ground state.", "The crystal's relaxation began in space group Pnma with 20 atoms in the primitive cell, and ended within 0.03 Å of the higher symmetry of space group Imma.", "The electrons with a U may settle in several states, and this is the lowest that a search found in this cell."]}, "run_times": {"this_property": ["r²SCAN+U single point with density of states, 2 runs (20 atoms, 48 k-points, 567-point k-mesh for the density of states, spin-polarised): 3.8 to 4.6 min each on 16 vCPUs (Intel Xeon).", "Of these, the runs added for the analysis of the shells (methods run: r²SCAN+U) used 73 vCPU-minutes.", "Of these, the runs added for the analysis of the band edges (methods run: r²SCAN+U) used 61 vCPU-minutes.", "A calculation may also rest on runs that weren't added for it."]}}